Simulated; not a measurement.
{"material": "NiSi₂ on BeTe(001)", "family": "semiconductors under one contact", "design": {"semiconductor": "BeTe", "face": "(001)", "contact": "NiSi2"}, "name": "NiSi₂ on BeTe(001)", "semiconductor": "BeTe", "semiconductor_face": "(001)", "contact": "NiSi2", "contact_structure": "fluorite type", "contact_space_group": "Fm-3m", "spin": "none, so any magnetic order is left out", "terminating_element": null, "segregated_element": null, "method": "Periodic cells of alternating semiconductor and contact, each with two interfaces and its own orientation of the contact, which takes the strain. The learned potential PET-MAD chose each cell's endings and arrangement. Our DFT code then relaxed all but the semiconductor's middle in r²SCAN (PAW, 480 eV). A barrier joins r²SCAN's Fermi level to the bulk's HSE06 band edges through the electrostatic potential in that middle, with spin–orbit coupling in the valence edge. It and the interface energy are means of the cell's two interfaces. The interface energy is against the bulk semiconductor and the strained contact, whose strain energy is the learned potential's, at the chemical potentials given, and against the pure element for any added atoms. A relaxation has settled once its forces are under 0.12 eV/Å and the next step promises under 0.03 eV, or once they are under 0.35 eV/Å and two steps have gained under 0.03 eV.", "check_against_measurements": {"summary": "The calculated electron barriers were compared with 84 published values, for cleanly laid metals and a few silicides on 16 semiconductors, and their difference between two semiconductors under one contact was 0.42 eV off (root mean square), or 0.38 eV without two partly finished cases. Diamond, SiC, GaN and ZnO were then set aside, as their barriers had been 0.6 to 1.2 eV off in separate checks of changing the contact, and on the other eleven it was 0.30 eV off, against 0.58 eV for predicting none, with barriers that were 0.16 eV too low on average, and nearly 0.4 eV on ZnS, ZnTe and CdTe. The difference between two contacts on one III–V crystal was worse than predicting none, and so was that between two nitrides or other such compounds on Si or Ge. On Ge, counting a later comparison, six of the seven contacts that were calculated under 0.35 eV measure 0.49 to 0.60. The ordered alloys, InAs, GaSb, AlSb, AlP, BP, BAs, BeTe, CdSe, the polar faces of CdS, compound contacts on any of these but Si and Ge, hole barriers, interface energies and the effect of changing the face are unchecked.", "properties": {"electron barrier": {"bar": "missed, with an error in a change of 0.42 eV, against a bar of 0.40 and 1.50 for predicting no change, once two partly finished cases are counted", "least_change_taken_as_resolved": "0.45 eV"}}, "failed": {"a barrier's change between two contacts on one III–V crystal": "an error in a change of 0.22 eV, against a bar of 0.40 and 0.17 for predicting no change", "a barrier's change between two nitrides or other such compounds on Si or Ge": "an error in a change of 0.36 eV, against a bar of 0.40 and 0.26 for predicting no change"}}, "notes": ["with one cell, the barrier is that of the arrangement found, and another search could give a different one", "every interface is clean and at 0 K; the search lets the outer 3 to 4 Å of each crystal mix, which for a reactive metal can take up most or all of the contact, as that may be only 11 Å thick", "the search is short and can miss the lowest arrangement, and the barriers have no image lowering or band bending", "the k-mesh is shifted to leave out the zone's centre, so states at a band's very edge aren't sampled; a negative barrier means that the Fermi level lies in the band, and its size is rough", "VASP supplied the band edges' small steps from the k-mesh to the true extrema, and the spin–orbit shift"], "caution": "Some of these results are doubtful; see the notes after them.", "electron_barrier_eV": 1.42, "hole_barrier_eV": 0.99, "hse06_band_gap_eV": 2.41, "interface_energy_J_per_m2": 0.35, "values_are": "means over the cells", "cells_without_a_result": 0, "barrier_standard_error_eV": 0.14, "barrier_standard_error_is": "from the 0.14 eV by which such a contact's cells usually scatter", "chemical_potentials_against_the_elements_eV": {"Be": -0.47, "Te": -0.47, "Ni": -0.53, "Si": -0.26}, "cells": [{"contact_face": "(100)", "contact_strains_percent": [5.1, 5.1], "area_angstrom2": 64.1, "formula": "Be32Ni24Si40Te36", "electron_barrier_eV": 1.42, "hole_barrier_eV": 0.99, "interface_energy_J_per_m2": 0.35, "k_mesh": [4, 4, 1], "largest_force_eV_per_angstrom": 0.03, "relaxation_settled": true, "thickest_mixed_layer_angstrom": 0.0, "contact_atoms": 64, "contact_atoms_over_3.6_angstrom_from_the_semiconductors": 48, "structure_from_the_learned_potential": {"lattice_angstrom": [[8.005, 0.0, 0.0], [0.0, 8.005, 0.0], [-4.017, -0.008, 38.57]], "species": ["Ni", "Ni", "Ni", "Ni", "Si", "Si", "Si", "Si", "Si", "Si", "Si", "Si", "Ni", "Ni", "Ni", "Ni", "Te", "Te", "Te", "Te", "Be", "Be", "Be", "Be", "Te", "Te", "Te", "Te", "Be", "Be", "Be", "Be", "Te", "Te", "Te", "Te", "Be", "Be", "Be", "Be", "Te", "Te", "Te", "Te", "Be", "Be", "Be", "Be", "Te", "Te", "Te", "Te", "Be", "Be", "Be", "Be", "Te", "Te", "Te", "Te", "Be", "Be", "Be", "Be", "Te", "Te", "Te", "Te", "Be", "Be", "Be", "Be", "Te", "Te", "Te", "Te", "Be", "Be", "Be", "Be", "Te", "Te", "Te", "Te", "Ni", "Ni", "Ni", "Ni", "Si", "Si", "Si", "Si", "Si", "Si", "Si", "Si", "Ni", "Ni", "Ni", "Ni", "Si", "Si", "Si", "Si", "Si", "Si", "Si", "Si", "Ni", "Ni", "Ni", "Ni", "Si", "Si", "Si", "Si", "Si", "Si", "Si", "Si", "Ni", "Ni", "Ni", "Ni", "Si", "Si", "Si", "Si", "Si", "Si", "Si", "Si"], "cartesian_positions_angstrom": [[6.02, 2.007, -15.504], [2.017, 2.007, -15.504], [2.017, 6.01, -15.504], [6.02, 6.01, -15.504], [4.02, 6.007, -14.188], [4.02, 2.004, -14.188], [0.018, 6.007, -14.188], [0.018, 2.004, -14.188], [2.013, 4.01, -14.11], [6.015, 4.01, -14.11], [6.015, 8.012, -14.11], [2.013, 8.012, -14.11], [4.015, 4.006, -13.001], [4.015, 8.008, -13.001], [8.018, 8.008, -13.001], [8.018, 4.006, -13.001], [4.004, 2.006, -11.304], [8.006, 2.006, -11.304], [8.006, 6.008, -11.304], [4.004, 6.008, -11.304], [6.004, 2.002, -9.909], [2.002, 2.002, -9.91], [6.004, 6.003, -9.909], [2.002, 6.003, -9.91], [6.007, -0.0, -8.503], [6.007, 4.003, -8.502], [2.004, 4.002, -8.503], [2.005, 0.0, -8.504], [8.007, 4.004, -7.072], [8.007, 0.001, -7.073], [4.004, 0.001, -7.073], [4.004, 4.004, -7.072], [4.004, 6.004, -5.664], [4.004, 2.001, -5.664], [0.001, 6.004, -5.664], [0.001, 2.001, -5.664], [6.004, 2.001, -4.245], [6.004, 6.004, -4.245], [2.001, 2.001, -4.245], [2.001, 6.004, -4.245], [6.004, 4.002, -2.83], [6.004, 8.005, -2.83], [2.001, 4.002, -2.83], [2.001, 8.005, -2.83], [0.0, 0.0, -1.415], [0.0, 4.002, -1.415], [4.002, 0.0, -1.415], [4.002, 4.002, -1.415], [0.0, 2.001, 0.0], [0.0, 6.004, 0.0], [4.002, 2.001, 0.0], [4.002, 6.004, 0.0], [2.001, 6.004, 1.415], [2.001, 2.001, 1.415], [6.004, 6.004, 1.415], [6.004, 2.001, 1.415], [2.001, 8.005, 2.83], [2.001, 4.002, 2.83], [6.004, 8.005, 2.83], [6.004, 4.002, 2.83], [4.002, 4.002, 4.245], [4.002, 0.0, 4.245], [8.005, 4.002, 4.245], [8.005, 0.0, 4.245], [4.0, 6.002, 5.663], [4.001, 2.0, 5.663], [-0.001, 6.002, 5.663], [-0.001, 2.0, 5.663], [6.001, 2.001, 7.072], [1.998, 6.003, 7.074], [6.001, 6.003, 7.072], [1.998, 2.001, 7.073], [6.0, 4.001, 8.502], [6.0, -0.002, 8.501], [1.998, 4.0, 8.503], [1.998, 8.003, 8.502], [3.998, 4.0, 9.911], [3.998, -0.002, 9.911], [-0.005, 4.0, 9.911], [8.0, -0.002, 9.911], [3.997, 1.998, 11.304], [3.998, 6.0, 11.304], [8.0, 6.0, 11.304], [8.0, 1.998, 11.304], [1.997, 2.004, 13.003], [5.999, 6.006, 13.003], [1.997, 6.006, 13.003], [5.999, 2.004, 13.003], [1.998, 0.002, 14.112], [1.998, 4.005, 14.112], [6.001, 4.005, 14.112], [6.001, 0.002, 14.112], [8.001, 2.003, 14.19], [8.001, 6.006, 14.19], [3.998, 6.006, 14.19], [3.998, 2.003, 14.19], [4.0, 0.001, 15.508], [-0.002, 4.003, 15.508], [4.0, 4.003, 15.508], [-0.002, 0.001, 15.508], [8.002, 6.005, 16.744], [8.002, 2.003, 16.744], [4.0, 6.005, 16.744], [4.0, 2.003, 16.744], [2.0, 4.002, 16.704], [2.0, -0.0, 16.704], [6.003, 4.002, 16.704], [6.003, -0.0, 16.704], [6.003, 2.0, 18.019], [6.003, 6.002, 18.019], [2.0, 2.0, 18.019], [2.0, 6.002, 18.019], [6.002, 4.002, 19.286], [6.002, -0.001, 19.286], [2.0, 4.002, 19.286], [2.0, -0.001, 19.286], [0.0, 2.0, 19.287], [0.0, 6.002, 19.287], [4.003, 2.0, 19.287], [4.003, 6.002, 19.287], [4.002, -0.003, 20.558], [4.002, 4.0, 20.558], [-0.0, -0.003, 20.558], [-0.0, 4.0, 20.558], [4.002, 2.0, 21.828], [4.002, 6.002, 21.828], [8.005, 2.0, 21.828], [8.005, 6.002, 21.828], [6.003, -0.001, 21.869], [6.003, 4.001, 21.869], [2.001, -0.001, 21.869], [2.001, 4.001, 21.869]]}, "structure_relaxed_in_r2scan": {"lattice_angstrom": [[8.005, 0.0, 0.0], [0.0, 8.005, 0.0], [-4.013, -0.002, 38.516]], "species": ["Ni", "Ni", "Ni", "Ni", "Si", "Si", "Si", "Si", "Si", "Si", "Si", "Si", "Ni", "Ni", "Ni", "Ni", "Te", "Te", "Te", "Te", "Be", "Be", "Be", "Be", "Te", "Te", "Te", "Te", "Be", "Be", "Be", "Be", "Te", "Te", "Te", "Te", "Be", "Be", "Be", "Be", "Te", "Te", "Te", "Te", "Be", "Be", "Be", "Be", "Te", "Te", "Te", "Te", "Be", "Be", "Be", "Be", "Te", "Te", "Te", "Te", "Be", "Be", "Be", "Be", "Te", "Te", "Te", "Te", "Be", "Be", "Be", "Be", "Te", "Te", "Te", "Te", "Be", "Be", "Be", "Be", "Te", "Te", "Te", "Te", "Ni", "Ni", "Ni", "Ni", "Si", "Si", "Si", "Si", "Si", "Si", "Si", "Si", "Ni", "Ni", "Ni", "Ni", "Si", "Si", "Si", "Si", "Si", "Si", "Si", "Si", "Ni", "Ni", "Ni", "Ni", "Si", "Si", "Si", "Si", "Si", "Si", "Si", "Si", "Ni", "Ni", "Ni", "Ni", "Si", "Si", "Si", "Si", "Si", "Si", "Si", "Si"], "cartesian_positions_angstrom": [[6.012, 2.002, -15.482], [2.01, 2.002, -15.482], [2.01, 6.005, -15.482], [6.012, 6.005, -15.482], [4.012, 6.004, -14.199], [4.012, 2.002, -14.199], [0.009, 6.004, -14.199], [0.009, 2.002, -14.199], [2.008, 4.003, -14.097], [6.01, 4.003, -14.097], [6.01, 8.006, -14.097], [2.008, 8.006, -14.097], [4.009, 4.003, -12.979], [4.009, 8.005, -12.979], [8.011, 8.005, -12.979], [8.011, 4.003, -12.979], [4.007, 2.002, -11.316], [8.01, 2.002, -11.316], [8.01, 6.004, -11.316], [4.007, 6.004, -11.316], [6.008, 2.003, -9.927], [2.006, 2.003, -9.927], [6.008, 6.004, -9.927], [2.006, 6.004, -9.927], [6.005, 0.001, -8.504], [6.005, 4.003, -8.503], [2.003, 4.004, -8.503], [2.003, 0.001, -8.504], [8.006, 4.003, -7.082], [8.006, 0.001, -7.083], [4.004, 0.001, -7.083], [4.004, 4.003, -7.082], [4.003, 6.005, -5.664], [4.003, 2.002, -5.664], [0.001, 6.005, -5.664], [0.001, 2.001, -5.664], [6.004, 2.001, -4.245], [6.004, 6.004, -4.245], [2.001, 2.001, -4.245], [2.001, 6.004, -4.245], [6.004, 4.002, -2.83], [6.004, 8.005, -2.83], [2.001, 4.002, -2.83], [2.001, 8.005, -2.83], [0.0, 0.0, -1.415], [0.0, 4.002, -1.415], [4.002, 0.0, -1.415], [4.002, 4.002, -1.415], [0.0, 2.001, 0.0], [0.0, 6.004, 0.0], [4.002, 2.001, 0.0], [4.002, 6.004, 0.0], [2.001, 6.004, 1.415], [2.001, 2.001, 1.415], [6.004, 6.004, 1.415], [6.004, 2.001, 1.415], [2.001, 8.005, 2.83], [2.001, 4.002, 2.83], [6.004, 8.005, 2.83], [6.004, 4.002, 2.83], [4.002, 4.002, 4.245], [4.002, 0.0, 4.245], [8.005, 4.002, 4.245], [8.005, 0.0, 4.245], [4.001, 6.004, 5.666], [4.001, 2.001, 5.666], [-0.0, 6.004, 5.666], [-0.0, 2.001, 5.666], [6.002, 2.001, 7.087], [2.0, 6.004, 7.089], [6.002, 6.004, 7.087], [2.0, 2.001, 7.089], [6.002, 4.003, 8.51], [6.002, 0.0, 8.511], [2.0, 4.003, 8.512], [1.999, 8.005, 8.512], [4.001, 4.003, 9.936], [4.001, 0.001, 9.936], [-0.002, 4.004, 9.936], [8.002, 0.001, 9.936], [3.999, 2.002, 11.328], [3.999, 6.005, 11.328], [8.002, 6.005, 11.328], [8.002, 2.002, 11.328], [1.998, 2.0, 12.994], [6.0, 6.002, 12.994], [1.998, 6.002, 12.994], [6.0, 2.0, 12.994], [1.998, -0.001, 14.115], [1.998, 4.002, 14.115], [6.0, 4.002, 14.114], [6.0, -0.001, 14.114], [8.001, 2.0, 14.216], [8.001, 6.002, 14.216], [3.999, 6.002, 14.216], [3.999, 2.0, 14.216], [3.999, -0.001, 15.502], [-0.003, 4.001, 15.502], [3.999, 4.001, 15.502], [-0.003, -0.001, 15.502], [8.001, 6.002, 16.754], [8.001, 2.0, 16.754], [3.999, 6.002, 16.754], [3.999, 2.0, 16.754], [1.998, 4.001, 16.711], [1.998, -0.002, 16.711], [6.0, 4.001, 16.711], [6.0, -0.002, 16.711], [6.0, 2.0, 18.014], [6.0, 6.002, 18.014], [1.998, 2.0, 18.014], [1.998, 6.002, 18.014], [6.0, 4.001, 19.27], [6.0, -0.002, 19.27], [1.998, 4.001, 19.27], [1.998, -0.002, 19.27], [-0.003, 2.0, 19.269], [-0.003, 6.002, 19.269], [3.999, 2.0, 19.269], [3.999, 6.002, 19.269], [3.999, -0.001, 20.526], [3.999, 4.001, 20.526], [-0.003, -0.001, 20.526], [-0.003, 4.001, 20.526], [4.0, 2.0, 21.783], [4.0, 6.002, 21.783], [8.003, 2.0, 21.783], [8.003, 6.002, 21.783], [6.0, -0.001, 21.826], [6.0, 4.002, 21.826], [1.998, -0.001, 21.826], [1.998, 4.002, 21.826]]}}], "notes_on_the_results": {"notes": ["in cell 1 the two interfaces together are rich in the semiconductor's anions, as the search could choose among a face's endings and add atoms; a real contact with fewer to draw on could have another barrier", "the chemical potentials given are in the middle of the range that the two crystals allow; the search could add or remove atoms at those, as if from a reservoir, and the interface energy includes what that gained; had the two crystals been their only source, with pure elements left over, the same cells would give about 0.8 J/m², or less if those elements reacted in turn"]}, "run_times": ["structure search with the learned potential PET-MAD, 5 runs (125 to 190 atoms): 420 to 1,081 s each on 16 vCPUs (AMD EPYC, Intel Xeon).", "r²SCAN relaxation in our DFT code (132 atoms): 78 s on 16 vCPUs (AMD EPYC).", "r²SCAN single point in our DFT code (132 atoms): 419 s on 16 vCPUs (AMD EPYC)."]}